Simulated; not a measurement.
{"formula": "Ba3Pd3Zn", "space_group": "C2/m", "property": "plasma frequency and Fermi velocity", "method": {"name": "r²SCAN", "program": "The DFT code and BoltzTraP2 26.3.1", "known_error": "In our tests on 28 metals, its plasma frequencies missed the measured ones by 13% in the median and were mostly too high, most of all in the magnets Fe and FeSn, at 1.7 and 2.6 times the measured."}, "notes": ["BoltzTraP2 interpolated the bands from 1093 irreducible k-points. The sums over the Fermi surface are at 300 K, without spin–orbit coupling. The plasma frequency is Drude's, unscreened. All electrons are taken to have one mean free path λ, which isn't calculated. Correlations that make electrons heavier are left out."], "values": {"plasma_frequency_eV": 2.17, "rms_fermi_velocity_1e5_m_per_s": 3.8, "resistivity_times_mean_free_path_1e-16_ohm_m2": 43.4, "lowest_plasma_frequency_eV": 1.92, "highest_plasma_frequency_eV": 2.39, "resistivity_times_mean_free_path_along_best_axis_1e-16_ohm_m2": 33.7, "resistivity_times_mean_free_path_along_worst_axis_1e-16_ohm_m2": 59.1}, "structure": {"cell": {"a": 11.821, "b": 4.541, "c": 15.832, "beta": 111.55}, "sites": [["Ba", "4i", 0.0283, 0, 0.3847], ["Ba", "4i", 0.0985, 0, 0.9228], ["Ba", "4i", 0.2467, 0, 0.2352], ["Pd", "4i", 0.3594, 0, 0.4597], ["Pd", "4i", 0.3918, 0, 0.9203], ["Pd", "4i", 0.4369, 0, 0.7545], ["Zn", "4i", 0.2572, 0, 0.589]], "relaxed_in": "r²SCAN", "starting_structure": "a calculated one from the Alexandria database"}, "ground_state": {"method": "r²SCAN", "program": "dft", "energy_above_hull_meV_per_atom": 21, "magnetic_order": "none"}, "notes_on_the_results": {"notes": ["The plasma frequency is 2.39 eV along a, 2.16 along b and 1.92 normal to the ab plane, with a root mean square of 2.17. On their own k-mesh, these sums have 0.35 states per eV and atom at the Fermi level.", "The resistivity times λ is 33.7 × 10⁻¹⁶ Ω m² along a, 44.3 along b and 59.1 normal to the ab plane, with a harmonic mean of 43.4."]}, "run_times": {"this_property": ["r²SCAN single point with band energies, 8 runs (14 atoms, 144 k-points): from 18 s (bands at 64 k-points) to 63 s (bands at 431 k-points) on 16 vCPUs (AMD EPYC), summing to 6.4 min.", "BoltzTraP2, band interpolation and Boltzmann transport, 4 runs (14 atoms, 5 bands): from 3 s (431 irreducible k-points) to 9 s (1,093 irreducible k-points) on 4 vCPUs (Intel Xeon), summing to 21 s.", "Together these used 1.7 vCPU-hours."]}}